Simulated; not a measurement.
{"formula": "CsBiN", "space_group": "C2/m", "property": "electric field gradients and quadrupole couplings", "method": {"name": "r²SCAN+rVV10", "program": "dft", "known_error": "In our tests on 74 crystals, 83 quadrupole couplings of various elements lay typically 10% from the measured ones, and within 25% four times in five, though small ones can be far off."}, "notes": ["The gradients are for atoms at rest. Vzz is the tensor's principal value of largest size. A coupling is the size of eQVzz/h, for the isotope's tabulated quadrupole moment Q (Stone, IAEA, INDC(NDS)-0833, 2021, and for Bi arXiv:2503.19488). The gradients are calculated with harder PAW data than usual, which can change the gradients at elements other than Bi by about a tenth.", "Spin–orbit coupling is left out, which can move the gradients at and beside Bi. In our tests it moved some heavy elements' by next to nothing, and Bi's in Bi₂Se₃ by over half."], "caution": "Some of these results are doubtful; see the notes after them.", "values": {"sites": {"Cs": {"Vzz_1e21_V_per_m2": 6.56, "asymmetry": 0.47, "isotope": "133Cs", "quadrupole_coupling_size_MHz": 0.544, "highest_NQR_line_MHz": 0.114}, "Bi": {"Vzz_1e21_V_per_m2": -85.5, "asymmetry": 0.0, "Vzz_axis": "at 83° to its shortest bond (to Bi)", "isotope": "209Bi", "quadrupole_coupling_size_MHz": 873, "highest_NQR_line_MHz": 145}, "N": {"Vzz_1e21_V_per_m2": -9.11, "asymmetry": 0.01, "isotope": "14N", "quadrupole_coupling_size_MHz": 4.5, "highest_NQR_line_MHz": 3.38}}}, "structure": {"cell": {"a": 9.63, "b": 5.491, "c": 8.312, "beta": 109.54}, "sites": [["Cs", "4i", 0.0896, 0, 0.3085], ["Bi", "4i", 0.3274, 0, 0.9765], ["N", "4i", 0.4388, 0, 0.4675]], "relaxed_in": "r²SCAN+rVV10", "starting_structure": "a calculated one from the Alexandria database"}, "ground_state": {"method": "r²SCAN+rVV10", "program": "dft", "energy_above_hull_meV_per_atom": 29, "magnetic_order": "none"}, "notes_on_the_results": {"notes": ["By Löwdin's projections, Bi's p orbital along the axis of Vzz holds 1.39 electrons, and the two across it 0.95 each on average. These counts move charge from anions to cations, so they compare only between sites with like neighbours, and to about 0.03 electron. In our tests such counts followed large changes of a gradient, but not always those of about 10%.", "At Cs and N, a coarser mesh of k-points may change the gradient by up to a quarter, or by 0.04 × 10²¹ V/m² where it is small.", "The remaining notes are on the crystal's structure and ground state.", "The crystal's relaxation moved far from the starting structure."]}, "run_times": {"this_property": ["r²SCAN+rVV10 single point with electric field gradients, 2 runs (6 atoms, 800 eV cutoff): 1.8 min (2,025 k-points) and 2.0 min (1,008 k-points) on 16 vCPUs (Intel Xeon).", "r²SCAN+rVV10 single point (6 atoms, 450 k-points): 16 s on 16 vCPUs (Intel Xeon).", "Together these used 65 vCPU-minutes."]}}